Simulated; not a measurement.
{"material": "amorphous In₆₄Sn₂₉Ga₇ oxide", "family": "amorphous oxide semiconductors", "design": {"base": "In", "second": "Sn", "second_percent": 29, "third": "Ga", "third_percent": 7, "fourth": null, "fourth_percent": 0}, "nominal_atomic_percent": {"Ga": 2.65, "In": 24.2, "O": 62.19, "Sn": 10.96}, "method": "One cell of this glass, which learned potentials quenched from the melt and DFT then relaxed. One cell's values scatter about the glass's. Springs kept the hot anions from pairing. So fast a quench leaves more disorder than a real glass has, and the composition may really crystallise or unmix. VASP then calculated the cells in r²SCAN+rVV10 at one k-point, without spin. A cell counts as relaxed if no force is over 0.15 eV/Å. A learned potential proposes how the ions follow a strain or a field, and directions in which it slides are pinned. That can leave one cell's modulus a fifth too high. The moduli are Voigt's averages, an upper bound. Neighbours are counted within 1.32 times the cation's usual distance to its three nearest anions, and their means are over the cations. The mean bond length averages each kind of bond's median. The formation energy is from the elements' crystals and molecules, whose runs had their own cutoff and k-meshes, with no correction. The electrons' responses are plain r²SCAN's. ε∞ is from our DFT code, by perturbation theory on a 3×3×3 mesh, with the cells as VASP had relaxed them. The ions' part of κ is VASP's, with Born charges from a finite field at one k-point. The spectrum is VASP's, of independent electrons on a 3×3×3 mesh, with the empty bands raised by HSE06's shift. Tauc's line is fitted where α is 30,000 to 200,000 per cm, and no gap is given where it ends well below the cells' lowest transitions. The index is at 633 nm, from our DFT code's ε∞, with that spectrum's dispersion.", "check_against_measurements": {"summary": "Against measurements on dense films and bulk glasses of oxides and oxynitrides, this method's mean error, and its root-mean-square error in a change, were: density 1% low and 5% (45 cases); Young's modulus 18% low and 21% (29 cases); index 1% high and 3% (34 cases); dielectric constant κ 3% low and 37% (76 cases); Tauc gap 13% low and 23% (31 cases, and 1 with no value). Over amorphous materials of all sorts, they were 1% high and 2% for 50 bond lengths, and 1% high and 13% for 53 coordination numbers. No formation energy or thermal conductivity was compared. Those cases had ε∞ from VASP's finite field at one k-point, so the index and κ with our DFT code's ε∞ haven't been compared with measurements.", "properties": {"density": {"bar": "met", "least_change_taken_as_resolved": "12%"}, "Young's modulus": {"bar": "missed, with an error in a change of 21% (23% among films), against a bar of 11% and 64% for predicting no change", "least_change_taken_as_resolved": "26%"}, "refractive index": {"bar": "missed, with an error in a change of 4.1% among films, against a bar of 3.5% and 19% for predicting no change", "least_change_taken_as_resolved": "7%"}, "dielectric constant κ": {"bar": "missed, with an error in a change of 37% (45% among films), against a bar of 15% and 90% for predicting no change", "least_change_taken_as_resolved": "57%"}, "mean bond length": {"bar": "missed, with an error in a change of 2.7% among films, against a bar of 2% and 22% for predicting no change", "least_change_taken_as_resolved": "4%"}, "mean coordination number": {"bar": "missed, with an error in a change of 13% (15% among films), against a bar of 10% and 69% for predicting no change", "least_change_taken_as_resolved": "17%"}}}, "atoms_in_the_cell": {"Ga": 3, "In": 25, "O": 64, "Sn": 11}, "density_g_per_cm3": 6.671, "youngs_modulus_gpa": 117.039, "mean_coordination": 5.513, "mean_bond_length_angstrom": 2.106, "formation_energy_ev_per_atom": -1.782, "static_dielectric_constant": 16.27, "refractive_index": 2.162, "bulk_modulus_gpa": 119.5, "shear_modulus_gpa": 43.777, "electronic_dielectric_constant": 4.393, "hse06_gap_between_levels_at_gamma_ev": 2.198, "failures": [], "structure_from_the_learned_potential": {"cubic_cell_side_angstrom": 11.061, "positions_angstrom": {"Ga": [[10.932, 10.616, 10.952], [8.346, 2.94, 0.498], [1.912, 1.321, 4.198]], "In": [[2.108, 3.894, 9.198], [3.642, 0.502, 9.411], [6.779, 10.751, 5.262], [10.236, 8.092, 1.324], [8.939, 2.133, 5.934], [2.725, 4.324, 3.266], [5.59, 3.026, 10.188], [8.839, 3.775, 8.541], [6.234, 5.135, 7.249], [5.924, 5.129, 2.213], [7.73, 10.688, 1.638], [4.14, 1.972, 6.65], [9.138, 4.99, 3.43], [6.063, 8.416, 7.917], [0.945, 7.094, 3.811], [4.318, 10.679, 2.714], [0.68, 1.201, 8.242], [0.082, 4.753, 0.823], [4.517, 6.264, 10.102], [5.922, 3.262, 4.586], [7.804, 5.902, 10.782], [10.098, 1.842, 2.78], [2.02, 9.807, 6.207], [0.403, 4.129, 6.005], [2.859, 6.471, 6.973]], "O": [[6.725, 8.846, 1.712], [4.725, 6.587, 7.968], [0.664, 8.862, 4.935], [3.674, 8.47, 6.333], [4.024, 4.337, 9.78], [10.045, 3.309, 4.548], [8.691, 0.546, 4.535], [9.879, 5.612, 7.911], [8.843, 9.16, 5.967], [3.985, 9.514, 0.999], [10.567, 6.209, 2.391], [7.346, 3.985, 3.438], [4.753, 6.598, 1.148], [2.17, 10.465, 8.17], [9.429, 9.874, 0.663], [6.217, 8.81, 4.689], [1.641, 7.597, 8.223], [2.796, 1.012, 2.59], [8.484, 6.602, 4.598], [2.202, 6.071, 2.365], [1.039, 2.406, 10.102], [9.1, 9.034, 3.18], [2.907, 6.294, 4.871], [8.327, 0.687, 7.341], [1.557, 3.433, 1.693], [0.965, 5.439, 10.16], [1.916, 3.1, 4.764], [7.31, 6.931, 7.076], [5.944, 10.359, 7.216], [10.329, 0.095, 9.276], [9.305, 4.184, 10.508], [1.929, 10.836, 10.695], [6.732, 3.992, 0.619], [2.978, 0.466, 5.427], [8.379, 1.523, 1.638], [5.776, 6.458, 3.876], [2.868, 7.441, 10.658], [5.826, 1.512, 5.57], [6.318, 7.47, 10.048], [7.812, 9.577, 8.89], [10.943, 6.089, 5.393], [10.127, 8.139, 7.866], [7.765, 6.31, 1.891], [3.494, 8.786, 3.376], [2.644, 2.029, 8.047], [7.814, 3.737, 6.687], [4.381, 9.457, 9.408], [6.853, 4.773, 9.194], [4.808, 4.004, 6.229], [5.291, 1.572, 8.589], [1.849, 4.735, 7.348], [9.623, 6.868, 10.751], [9.69, 3.664, 1.838], [1.124, 8.462, 2.064], [7.645, 2.127, 9.811], [0.149, 0.926, 1.169], [3.883, 1.785, 11.037], [10.976, 10.841, 6.604], [0.385, 8.714, 10.324], [6.406, 10.892, 10.828], [0.232, 0.603, 3.968], [10.498, 2.747, 7.371], [4.612, 3.695, 3.006], [6.206, 0.145, 3.154]], "Sn": [[4.466, 7.69, 4.677], [10.137, 10.107, 4.685], [10.964, 6.89, 9.213], [5.65, 9.062, 0.014], [9.46, 10.03, 7.803], [9.252, 6.987, 6.419], [2.246, 9.007, 9.603], [1.979, 1.664, 0.763], [7.4, 7.771, 3.351], [6.958, 0.382, 8.836], [2.992, 7.759, 1.592]]}}, "structure_relaxed_by_dft": {"cubic_cell_side_angstrom": 11.043, "positions_angstrom": {"Ga": [[10.913, 10.595, 10.938], [8.337, 2.937, 0.497], [1.912, 1.318, 4.191]], "In": [[2.103, 3.884, 9.191], [3.653, 0.495, 9.396], [6.774, 10.736, 5.262], [10.211, 8.075, 1.329], [8.934, 2.127, 5.916], [2.727, 4.319, 3.264], [5.58, 3.019, 10.172], [8.822, 3.759, 8.529], [6.222, 5.13, 7.234], [5.916, 5.118, 2.208], [7.714, 10.669, 1.645], [4.122, 1.976, 6.634], [9.131, 4.982, 3.426], [6.051, 8.406, 7.897], [0.95, 7.08, 3.802], [4.31, 10.665, 2.721], [0.679, 1.205, 8.233], [0.092, 4.741, 0.822], [4.521, 6.253, 10.084], [5.93, 3.262, 4.591], [7.792, 5.899, 10.762], [10.083, 1.84, 2.775], [2.014, 9.781, 6.196], [0.404, 4.123, 5.996], [2.853, 6.446, 6.96]], "O": [[6.708, 8.825, 1.71], [4.72, 6.575, 7.948], [0.656, 8.837, 4.929], [3.667, 8.449, 6.334], [4.011, 4.331, 9.786], [10.045, 3.304, 4.541], [8.679, 0.548, 4.512], [9.849, 5.602, 7.897], [8.811, 9.153, 5.953], [3.981, 9.503, 1.002], [10.559, 6.196, 2.387], [7.342, 3.981, 3.43], [4.752, 6.598, 1.151], [2.157, 10.444, 8.152], [9.395, 9.85, 0.657], [6.203, 8.796, 4.693], [1.637, 7.583, 8.2], [2.799, 1.019, 2.581], [8.468, 6.595, 4.591], [2.197, 6.052, 2.332], [1.017, 2.408, 10.102], [9.088, 9.017, 3.178], [2.889, 6.28, 4.851], [8.305, 0.686, 7.31], [1.554, 3.421, 1.703], [0.958, 5.432, 10.136], [1.918, 3.095, 4.769], [7.302, 6.923, 7.066], [5.917, 10.348, 7.209], [10.312, 0.096, 9.257], [9.296, 4.193, 10.486], [1.927, 10.819, 10.677], [6.717, 3.981, 0.62], [2.98, 0.456, 5.42], [8.368, 1.512, 1.633], [5.761, 6.438, 3.875], [2.868, 7.426, 10.637], [5.801, 1.503, 5.554], [6.32, 7.461, 10.026], [7.805, 9.564, 8.878], [10.922, 6.08, 5.386], [10.118, 8.133, 7.842], [7.763, 6.306, 1.886], [3.489, 8.769, 3.379], [2.642, 2.023, 8.046], [7.79, 3.722, 6.665], [4.371, 9.428, 9.387], [6.826, 4.761, 9.182], [4.786, 4.006, 6.221], [5.287, 1.586, 8.564], [1.834, 4.726, 7.347], [9.598, 6.876, 10.718], [9.678, 3.659, 1.835], [1.12, 8.46, 2.061], [7.653, 2.12, 9.786], [0.148, 0.914, 1.183], [3.882, 1.785, 11.021], [10.952, 10.838, 6.579], [0.383, 8.696, 10.305], [6.39, 10.878, 10.803], [0.235, 0.593, 3.958], [10.477, 2.745, 7.364], [4.611, 3.682, 3.014], [6.204, 0.133, 3.151]], "Sn": [[4.461, 7.676, 4.679], [10.119, 10.088, 4.674], [10.942, 6.882, 9.194], [5.642, 9.045, 0.013], [9.447, 10.019, 7.787], [9.238, 6.977, 6.406], [2.241, 8.99, 9.581], [1.977, 1.657, 0.762], [7.381, 7.76, 3.349], [6.948, 0.387, 8.814], [2.986, 7.748, 1.589]]}}, "run_times": ["r²SCAN response to a field in our DFT code, 4 runs (98 to 103 atoms): 27 to 32 s each on one H100."]}